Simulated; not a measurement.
{"formula": "C12H6N18ORb2", "space_group": "C2/c", "property": "band gap under pressure", "method": {"name": "r²SCAN+rVV10, from cells of slightly less and more volume with the shape and atoms relaxed, at 0 K", "program": "dft", "known_error": "In our tests of r²SCAN on nine mostly stiff crystals without moments, the gap's dE/d ln V was on average 1.0 eV from the measured one and its dE/dP 7 meV per GPa, though a soft crystal's error per GPa can be many times that."}, "notes": ["The remaining notes are on the crystal's structure and ground state.", "The gap in r²SCAN+rVV10 is typically 20 to 30% too narrow, by our tests."], "caution": "Some of these results are doubtful; see the notes after them.", "structure": {"cell": {"a": 19.989, "b": 5.003, "c": 21.23, "beta": 110.49}, "sites": [["Rb", "8f", 0.0928, 0.1686, 0.2175], ["C", "8f", 0.0206, 0.2833, 0.4528], ["C", "8f", 0.1222, 0.0703, 0.881], ["C", "8f", 0.1393, 0.3385, 0.5159], ["C", "8f", 0.2115, 0.102, 0.6135], ["C", "8f", 0.2289, 0.3646, 0.7949], ["C", "8f", 0.2382, 0.0577, 0.426], ["O", "4e", 0, 0.53, 0.25], ["N", "8f", 0.0378, 0.2021, 0.0643], ["N", "8f", 0.0639, 0.0567, 0.8426], ["N", "8f", 0.0819, 0.3973, 0.465], ["N", "8f", 0.1469, 0.1451, 0.5623], ["N", "8f", 0.1791, 0.3206, 0.747], ["N", "8f", 0.185, 0.1008, 0.9274], ["N", "8f", 0.1984, 0.4848, 0.5226], ["N", "8f", 0.2123, 0.0996, 0.1537], ["N", "8f", 0.2314, 0.2454, 0.3801], ["H", "8f", 0.0253, 0.3481, 0.7863], ["H", "8f", 0.1043, 0.0204, 0.5604], ["H", "8f", 0.1938, 0.365, 0.9873]], "relaxed_in": "r²SCAN+rVV10", "starting_structure": "a measured one from the Crystallography Open Database"}, "values": {"gap_slope_with_pressure_meV_per_GPa": 3.2, "gap_slope_with_log_volume_eV": -0.06, "least_direct_gap_slope_with_log_volume_eV": -0.05, "hydrostatic_bulk_modulus_GPa": 18.0}, "ground_state": {"method": "r²SCAN+rVV10", "program": "dft", "energy_above_hull_meV_per_atom": 141, "band_gap_eV": 3.82, "magnetic_order": "none"}, "notes_on_the_results": {"notes": ["With 2% less and more volume (steps of 0.02 in ln V), and the shape and atoms relaxed, the pressure changes by +0.38 and −0.33 GPa, which is a bulk modulus of 18.0 GPa. Each 1% of volume changes a by 0.13%, b by 0.35% and c by 0.61%, and the angles too.", "The r²SCAN+rVV10 gap changes by +1 meV when squeezed and by −1 meV when stretched, so dE/d ln V is −0.06 eV and dE/dP is 3.2 meV per GPa.", "The gap stays direct, so the least direct gap has nearly the same slope.", "A slope of under 1 eV in the volume is within the method's error, so even its sign is unsure."]}, "run_times": {"this_property": ["r²SCAN+rVV10 relaxation in a fixed cell, 7 runs (78 atoms, 48 k-points): from 57 s (3 steps) to 3.5 min (7 steps) on 16 vCPUs (Intel Xeon), summing to 12 min.", "r²SCAN+rVV10 single point with band energies, 3 runs (78 atoms, 12 k-points): from 19 s (bands at 22 k-points) to 29 s (bands at 27 k-points) on 16 vCPUs, summing to 73 s.", "Together these used 3.6 vCPU-hours."]}}